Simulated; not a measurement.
{"formula": "K2PbNpS4", "space_group": "P2/m", "property": "magnetic ground state among collinear orders", "method": {"name": "r²SCAN+rVV10", "program": "dft", "known_error": "On compounds of Ce, Yb and the actinides in our tests, it told rightly whether a magnet has a net moment or is an antiferromagnet in 29 of 41, and gave moments to 30 of 43 that have no magnetic order."}, "notes": ["The moments are spins alone, and a site's is that within a sphere whose radius is about 0.4 of its atom's shortest bond.", "A label such as S1 counts that element's sites, in the structure's order.", "The values with spin–orbit coupling rest on a further run, with no atom moved and the spins started along c. All the others leave it out. A small change in an actinide's spin doesn't show that the coupling matters little.", "A partly filled 5f shell has several states in r²SCAN, and a calculation can end in one that is up to 0.1 eV per atom above the lowest, with another gap and another ranking of the magnetic orders.", "The moments on neptunium are the spins alone, without the orbital moment, which opposes the spin and is usually as large or larger. The real moments on neptunium, and their order, may be quite different, or they may vanish.", "r²SCAN puts the filled 5f levels of neptunium too high and the empty ones too low, so the real gap may be much wider than r²SCAN's."], "caution": "Some of these results are doubtful; see the notes after them.", "values": {"magnetic_order": "antiferromagnetic", "kind_of_order_is_decided_in_this_method": true, "net_moment_μB_per_formula_unit": 0.0, "site_moments_μB": {"Np": [2.96, -2.96], "S1": [0.05, -0.05], "S2": [0.05, -0.05]}, "with_spin_orbit": {"sizes_of_spin_moments_μB": {"Np": 2.8}}, "without_it_on_the_same_k_points": {"sizes_of_spin_moments_μB": {"Np": 2.96}}, "list_of_orders": [{"order": "the ground state's order (spins opposed in none of the Np–Np pairs at 4.14 Å, all at 7.30 Å and all at 7.56 Å)", "energy_meV_per_magnetic_atom": -1.0}, {"order": "spins opposed in none of the Np–Np pairs at 4.14 Å, all at 7.30 Å and none at 7.56 Å", "energy_meV_per_magnetic_atom": -0.7}, {"order": "spins opposed in none of the Np–Np pairs at 4.14 Å, none at 7.30 Å and all at 7.56 Å", "energy_meV_per_magnetic_atom": 0.0}, {"order": "parallel spins", "energy_meV_per_magnetic_atom": 0}, {"order": "spins opposed in all of the Np–Np pairs at 4.14 Å, all at 7.30 Å and all at 7.56 Å", "energy_meV_per_magnetic_atom": 7.2}]}, "structure": {"cell": {"a": 7.297, "b": 4.14, "c": 7.56, "beta": 107.89}, "sites": [["K", "1a", 0, 0, 0], ["K", "1e", 0.5, 0.5, 0], ["Pb", "1f", 0, 0.5, 0.5], ["Np", "1g", 0.5, 0, 0.5], ["S", "2m", 0.2656, 0, 0.7098], ["S", "2n", 0.2838, 0.5, 0.2948]], "relaxed_in": "r²SCAN+rVV10", "starting_structure": "a calculated one from the Alexandria database"}, "ground_state": {"method": "r²SCAN+rVV10", "program": "dft", "energy_above_hull_meV_per_atom": 0}, "notes_on_the_results": {"notes": ["By their coarse meshes of k-points, the list's energies can be several meV off.", "Spins are parallel out to 4.14 Å, and opposed in all of the Np–Np pairs at 7.30 Å and in all at 7.56 Å. The spins form alternating (1 0 −1) layers, 6.0 Å apart.", "This is the lowest state found from ten collinear starts. The list's distances and energies, per Np, are from rougher runs with fewer k-points, on the structure relaxed from parallel spins. With the full k-points, and relaxed only where that promised a gain, this state lies 0.7 meV per Np below parallel spins. Relaxing this order promised next to no gain, so its structure is the one to which the parallel start relaxed. The list leaves out further states, from +2.9 up."]}}